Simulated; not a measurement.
{"formula": "InVO4", "space_group": "P2/c", "property": "effective masses", "method": {"name": "r²SCAN without spin–orbit coupling or phonons, as the bare bands' conductivity masses, averaged over each edge's carriers at 300 K", "program": "The DFT code and BoltzTraP2 26.3.1", "known_error": "In our tests against HSE06 with spin–orbit coupling, r²SCAN's mean masses were 8% off for the electrons of 12 semiconductors and 13% off for the holes of nine, which were mostly too light."}, "notes": ["A carrier's mass is the harmonic mean over directions.", "The distance to the next band is the least at one k-point, among the states within 0.1 eV of the edge.", "Coordinates of k are in the reciprocal axes of the conventional cell.", "The remaining notes are on the crystal's structure and ground state.", "A real form can lie above another if it is made at high pressure or temperature. DFT can also misrank two forms, as r²SCAN puts rutile above anatase, and hcp Co above bcc.", "The gap in r²SCAN is typically 20 to 30% too narrow, by our tests."], "structure": {"cell": {"a": 4.737, "b": 5.631, "c": 4.942, "beta": 92.14}, "sites": [["In", "2e", 0, 0.2005, 0.25], ["V", "2f", 0.5, 0.681, 0.25], ["O", "4g", 0.2515, 0.1235, 0.6111], ["O", "4g", 0.2897, 0.4033, 0.0441]], "relaxed_in": "r²SCAN", "starting_structure": "a calculated one from the Materials Project"}, "values": {"electron_mass_mₑ": 2.6, "electron_masses_by_direction_mₑ": {"at 31° from the normal to the bc plane": 1.7, "along b": 2.3, "at 31° from c": 8.0}, "electron_density_of_states_mass_mₑ": 3.9, "effective_density_of_conduction_states_at_300_K_per_cm3": 1.9e+20, "conduction_bottom_at": "zone-boundary point k = (0, 0.5, 0)", "distance_to_the_next_conduction_band_eV": 0.51, "hole_mass_mₑ": 1.7, "hole_masses_by_direction_mₑ": {"at 7° from a": 0.79, "at 7° from the normal to the ab plane": 2.6, "along b": 6.0}, "hole_density_of_states_mass_mₑ": 2.1, "effective_density_of_valence_states_at_300_K_per_cm3": 7.8e+19, "valence_top_at": "zone-boundary point k = (0, 0.5, 0)", "distance_to_the_next_valence_band_eV": 0.29}, "ground_state": {"method": "r²SCAN", "program": "dft", "energy_above_hull_meV_per_atom": 57, "magnetic_order": "none"}, "notes_on_the_results": {"notes": ["The remaining notes are on the crystal's structure and ground state.", "The crystal lies 57 meV per atom above another structure of this formula, a measured one (COD 2106117) in space group Cmcm."]}, "run_times": {"this_property": ["r²SCAN single point with band energies (12 atoms, 72 k-points, bands at 114 k-points): 12 s on 4 vCPUs (AMD EPYC).", "r²SCAN single point with band energies, 4 runs (12 atoms, 72 k-points): from 6 s (bands at 281 k-points) to 15 s (bands at 320 k-points) on 16 vCPUs (AMD EPYC), summing to 33 s.", "BoltzTraP2, band interpolation and Boltzmann transport (12 atoms, 6 bands, 620 irreducible k-points): 8 s on 4 vCPUs (AMD EPYC).", "Together these used 10 vCPU-minutes."]}}